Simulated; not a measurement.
{"formula": "NaSmGeO4", "space_group": "Pnma", "property": "Bader charges", "method": {"name": "r²SCAN, with Bader's analysis of the density", "program": "our DFT code", "known_error": "In our tests on ten compounds of lanthanides with 4f in the core, our DFT code's charge on the lanthanide was 0.03 to 0.08 e higher than VASP's, and no other element's differed by more."}, "notes": ["A Bader charge is not an oxidation state: in a salt it's usually smaller, and in an alloy it also counts how the atoms share the space.", "Our own script averages the atoms' charges, and gives any maximum of the density on a bond between two like atoms of a non-metal or metalloid to those atoms.", "The remaining notes are on the crystal's structure and ground state.", "Sm is calculated as trivalent, with its 4f electrons held in the core, so their moment and levels are left out. Its PAW file is pslibrary's, regenerated with an added f projector that was set by agreement with VASP.", "Sm's empty 4f level may really lie below the conduction band, and narrow the gap.", "The gap in r²SCAN is usually too narrow, unless a real 4f level lies inside it."], "structure": {"cell": {"a": 11.617, "b": 6.585, "c": 5.307}, "sites": [["Na", "4a", 0, 0, 0], ["Sm", "4c", 0.2214, 0.25, 0.5008], ["Ge", "4c", 0.4053, 0.25, 0.0615], ["O", "4c", 0.0444, 0.25, 0.3147], ["O", "4c", 0.393, 0.25, 0.7366], ["O", "8d", 0.1699, 0.5456, 0.7102]], "relaxed_in": "r²SCAN", "starting_structure": "a calculated one from the Materials Project"}, "values": {"mean_charges_e": {"Na": 0.88, "Sm": 2.26, "Ge": 2.4, "O": -1.39}, "mean_basin_volumes_Å3": {"Na": 8.5, "Sm": 16.2, "Ge": 8.1, "O": 17.2}}, "ground_state": {"method": "r²SCAN", "program": "our DFT code", "energy_above_hull_meV_per_atom": 0, "magnetic_order_without_4f_moments": "none"}, "run_times": {"this_property": ["Our DFT code, r²SCAN single point with Bader charges (28 atoms, 108 k-points): 21 s on 16 vCPUs (AMD EPYC)."]}}